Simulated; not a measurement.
{"reaction": "[WO₃(OH)]⁻ + C₂H₅NO₂ ⇌ [WO₂(C₂H₄NO₂)(OH)₂]⁻", "what": "Exchange of hydroxide, oxide or water for C₂H₅NO₂, to give W(VI) with 1 × glycinate, at a net charge of −1", "ligand": {"name": "glycinate", "as_a_neutral_molecule": "C₂H₅NO₂", "SMILES_without_its_movable_protons,_and_with_its_donors_numbered": "[NH2:1]CC([O-:2])=[O:3]"}, "about": "An equilibrium in water at 25 °C and infinite dilution, of the sort that decides what wet etches, cleans and polishes dissolve and keep in solution. A complex here has one central atom, and is given in its lowest form found, with whatever number of bound waters that has. Ions and ligands are crossed to fill series, so many of these species would really precipitate, polymerise or react further, or form too slowly to be seen, and none of that is considered.", "series": ["Exchange of hydroxide, oxide or water for C₂H₅NO₂, to give M(VI) with 1 × glycinate, at a net charge of −1", "Exchange of hydroxide, oxide or water for L, with a charge of 0, to give W(VI) with 1 × L, at a net charge of −1", "Exchange of hydroxide, oxide or water for C₂H₅NO₂, to give W(VI) with n × glycinate, at a net charge of −1", "Exchange of hydroxide, oxide or water for C₂H₅NO₂, to give W(VI) with 1 × glycinate, at a net charge of q"], "method": {"solvent": "There are two models of the water, both inside a continuum. The fuller one gives each solute 12 explicit outer waters, beyond any that are bound to its centre. The other has no outer waters. The continuum has no hydrogen bonds, and hydrates small or highly charged ions too weakly, so without outer waters a reaction that neutralises charge is often too favourable by many powers of ten.", "structures": "The learned potential OrbMol-v2, with a cheap continuum and corrections from DFT, searched the number of bound waters, the donors, the protons' places, the shape and the conformation. The lowest forms were then relaxed in B3LYP-D4 by PySCF, in C-PCM water with SMD's radii, with def2-SVP on H to F, def2-TZVP on heavier atoms (less the main groups' f functions), and diffuse functions on N, chalcogens and halogens. They were ranked by their free energy in ωB97M-V, the main method, less 8 kJ/mol for each bound water, which is our estimate of its gain from outer waters. The lowest was given outer waters, as were any close second and any likely form with one or two more bound waters, which may last only among outer ones. The lowest of those was then taken, by that method and the potential's vibrations, or by DFT's own where those were in doubt. It's used in every method. The model with no outer waters uses the form from which that cluster was begun, which needn't be its own lowest. Except under its clusters, a species is described below as it is with no outer waters.", "outer_waters": "The learned potential searched about 250 arrangements of the outer waters on that form, and B3LYP-D4 relaxed the whole of the likeliest cluster in which the solute keeps its protons and ligands. Its vibrations are from one-sided differences of DFT's forces, less the potential's estimate of their anharmonic error. A solute X has the chemical potential of X(H₂O)₁₂, less that of (H₂O)₁₂ at a twelfth of the liquid's concentration. One minimum so stands for the liquid's many arrangements. Bound waters may come off as it relaxes, which leaves more than 12 outer ones, and those further ones are subtracted at water's own chemical potential. The solute's conformation isn't searched again among the waters, so it may keep an inner hydrogen bond that they would really open. A free ligand, or an ion with only water's ligands, usually has the mean of two or three independent searches. Any CCSD(T) value with outer waters is ωB97M-V's, plus what CCSD(T) changes in the reaction without them, in which each proton is for this counted as H₃O⁺ less H₂O. There is none if a species has another form among the waters.", "free_energies": "All methods share the terms for nuclear motion: a rigid rotor with B3LYP-D4's unscaled harmonic vibrations, from differences of its forces, with Grimme's free-rotor entropy for modes under about 100 cm⁻¹. Small imaginary wavenumbers, which waters' nearly free turns often give, count as real. The terms include the spin's multiplicity and the symmetry number, which for a complex and its clusters is that of its donors on the nearest ideal polyhedron, halved if it's chiral and its ligand isn't. A linear complex has the whole molecule's, if that is larger. Other forms, conformers and orbital degeneracy aren't counted. Solutes are at 1 mol/L, and water is the pure liquid.", "stand_ins": "So it searched again, with a closed-shell element standing in for the centre, for the forms and outer waters of [WO₃(OH)]⁻, and for the forms and outer waters of [WO₂(C₂H₄NO₂)(OH)₂]⁻. DFT relaxed both results with the real element, and the second was taken if it was clearly lower or a new form.", "energies": "Final energies are single points by PySCF, in the def2-TZVPD basis with density fitting, in SMD's continuum of water at 25 °C, with SMD18's radii for Br and I and at least 2 Å for each metal. Elements past Kr have def2's scalar-relativistic core potentials, and there is no other relativity, no spin–orbit coupling and no counterpoise correction. The second continuum is C-PCM, with 1.2 times the van der Waals radii (1.32 Å for H, and at least 2.4 Å for metals) and no surface tensions. The values in a vacuum are on the same structures. There most ions with two or more negative charges don't bind their last electrons, which only the basis holds in. CCSD(T) is a composite estimate of its basis limit in a vacuum, with ωB97M-V's solvation energy added: Hartree–Fock in quadruple zeta, MP2's correlation extrapolated from triple and quadruple zeta (both by PySCF), and Psi4's DLPNO-CCSD(T) less its local MP2 in triple zeta, with its normal cut-offs, but for a tight one on pairs and looser ones on triples. The bases are jun-cc-pV(n+d)Z for H, B to F and Al to Cl, cc-pwCVnZ for the d block, and aug-cc-pwCVnZ less its highest diffuse shell for the heavier p block, with core potentials from Cu on. The d block's outer cores and the heavier p block's d shells are correlated, and other cores are frozen. On 14 small reactions of ours, the local approximation was 0.014 eV (0.6% of their mean size) from canonical CCSD(T) on average, and at most 0.04 eV (3%), and bound every complex a little too weakly. The local approximation can err more for a metal's oxo ions than for other species. On seven such reactions it was within 0.04 eV of canonical CCSD(T) for four, and off by 1.0, 2.2 and 2.3 powers of ten for the rest, the last being for HMnO₄'s pKa with no outer waters, which it puts at −2.0 against the canonical −4.3 (about 50% off).", "water": "With outer waters, a water molecule's chemical potential is the step from (H₂O)₁₂ to (H₂O)₁₃, by the means of about 16 searches of each. Without them, it's that of one molecule in the continuum, at 55.34 mol/L.", "properties": "Charges, spins and Wiberg's bond orders are of ωB97M-V's orbitals in SMD, in intrinsic atomic orbitals that are built on the free atoms' Hartree–Fock orbitals. The frontier levels are that calculation's too, where the lowest empty one is often a diffuse state, and the dipole is about the centre of mass.", "tests": "Of 464 species that were searched again with twice the starts, 13 came out over 14 kJ/mol lower with outer waters, which is 2.5 powers of ten in a constant, and 13 as much higher. The largest fall was 25 kJ/mol. Of 925 searches of outer waters on ions that had several, 1 ended over 25 kJ/mol above their middle one, or the lower of two. Such a stray is left out, but wouldn't be noticed in a complex with a ligand, which nearly always has only one. In 189 reactions with no outer waters, ωB97M-V/def2-QZVPPD was 2.9 kJ/mol from the main method on average (4.2% of their free energies' mean size). In 189 reactions with no outer waters, ωB97M-V by Psi4 was 0.9 kJ/mol from the main method on average (1.3% of their free energies' mean size).", "runs": "The runs below include those on rival forms, whose warnings needn't apply to the forms that are used."}, "results": [{"model": "with 12 outer waters", "equation": "[WO₃(OH)]⁻ + C₂H₅NO₂ ⇌ [WO₂(C₂H₄NO₂)(OH)₂]⁻", "known_error": "We found too few measured constants of this sort to check it. As a rough guide, this is the check of our binding constants. Against 553 binding constants that were measured, or follow from measured constants, ωB97M-V's values with 12 outer waters were 2.5 powers of ten off on average (50% of their mean size), with a mean error of +1.8.", "scatter": "Independent searches of one solute's outer waters scatter by about 6 kJ/mol, which here is a standard deviation of about 1.4 in the value.", "log₁₀ K of exchange": {"ωB97M-V": 4.4, "PBE0-D3(BJ)": 0.4, "r²SCAN-D4": 2.2, "CCSD(T)": 3.1}, "agreement": "The 4 methods agree in sign, and span 4.0, or 91% of ωB97M-V's value. They share the structures and the model of the water, whose errors aren't in that spread."}, {"model": "with no outer waters", "equation": "[WO₃(OH)]⁻ + C₂H₅NO₂ ⇌ [WO₂(C₂H₄NO₂)(OH)₂]⁻", "known_error": "We found too few measured constants of this sort to check it. As a rough guide, this is the check of our binding constants. Against 553 binding constants that were measured, or follow from measured constants, ωB97M-V's values with no outer waters were 9.3 powers of ten off on average (185% of their mean size), with a mean error of +9.3.", "log₁₀ K of exchange": {"ωB97M-V": 3.3, "PBE0-D3(BJ)": 1.7, "r²SCAN-D4": 2.5, "LC-ωPBE-D3(BJ)": 3.5, "CCSD(T)": 2.0}, "agreement": "The 5 methods agree in sign, and span 1.8, or 55% of ωB97M-V's value. They share the structures and the model of the water, whose errors aren't in that spread.", "in_another_continuum": {"ωB97M-V in C-PCM": 8.2}}], "free_energy's_parts_kJ_per_mol": {"ωB97M-V energy in a vacuum": -251.4, "ωB97M-V SMD solvation": 184.0, "B3LYP-D4 nuclear motion, with spin and symmetry": 48.5, "total with no outer waters": -18.9, "ωB97M-V change to the model with outer waters": -6.3, "total with 12 outer waters": -25.2}, "species": [{"species": "[WO₃(OH)]⁻", "spin": "singlet", "coordination_number": 4, "shape": "tetrahedral", "bonds_to_the_centre": [{"donor": "O", "B3LYP-D4_lengths_Å": [1.763, 1.764, 1.764], "ωB97M-V_bond_orders": [1.48, 1.46, 1.46]}, {"donor": "OH", "B3LYP-D4_lengths_Å": [1.92], "ωB97M-V_bond_orders": [0.77]}], "ωB97M-V_charges_e": {"W": 2.06, "O, on average": -0.88, "OH": -0.44}, "most_positive_proton": {"on": "O", "ωB97M-V_charge_e": 0.421, "B3LYP-D4_bond_length_Å": 0.972}, "ωB97M-V_levels_eV": {"highest filled": -10.281, "lowest empty": 0.87}, "ωB97M-V_dipole_D": 5.67, "ωB97M-V_SMD_solvation_energy_kJ_per_mol": -296.2, "CCSD_T1_diagnostic": 0.0234, "B3LYP-D4_zero_point_energy_kJ_per_mol": 54.7, "symmetry_number": 3, "searched": {"relaxations by the learned potential": 528, "constitutions ranked by DFT": 26, "forms that DFT began to relax": 17}, "other_forms": [{"form": "[WO₂(OH)₃]⁻", "spin": "singlet", "shape": "trigonal bipyramidal", "donors": {"O": 2, "OH": 3}, "free_energy_above_it_with_no_outer_waters_kJ_per_mol": {"ωB97M-V": 18.7, "PBE0-D3(BJ)": 23.8, "r²SCAN-D4": 16.5, "LC-ωPBE-D3(BJ)": 19.2}}, {"form": "[WO₂(OH)₃(H₂O)]⁻", "spin": "singlet", "shape": "octahedral", "donors": {"O": 2, "OH": 3, "H₂O": 1}, "free_energy_above_it_with_no_outer_waters_kJ_per_mol": {"ωB97M-V": 30.1, "PBE0-D3(BJ)": 40.4, "r²SCAN-D4": 26.9, "LC-ωPBE-D3(BJ)": 34.2}}], "forms_compared_with_outer_waters": {"about": "Each is from its own search, and as DFT left it. Their free energies are by ωB97M-V and the learned potential's vibrations, and are unsure by about 10 kJ/mol. ", "forms": [{"form": "[WO₃(OH)]⁻", "spin": "singlet", "shape": "tetrahedral", "donors": {"O": 3, "OH": 1}, "free_energy_kJ_per_mol": 0}, {"form": "[WO₂(OH)₃(H₂O)]⁻", "spin": "singlet", "shape": "octahedral", "donors": {"O": 2, "OH": 3, "H₂O": 1}, "free_energy_kJ_per_mol": 12}]}, "its_clusters_with_outer_waters": [{"hydrogen_bonds_given_to_the_outer_waters": 1, "hydrogen_bonds_taken_from_them": 6, "ωB97M-V_charge_on_them_e": -0.22, "B3LYP-D4_bonds_to_the_centre_Å": {"O": [1.767, 1.769, 1.77], "OH": [1.892]}, "ωB97M-V_chemical_potential_less_that_with_no_outer_waters_kJ_per_mol": 5.7}, {"hydrogen_bonds_given_to_the_outer_waters": 1, "hydrogen_bonds_taken_from_them": 7, "ωB97M-V_charge_on_them_e": -0.25, "B3LYP-D4_bonds_to_the_centre_Å": {"O": [1.768, 1.771, 1.773], "OH": [1.878]}, "ωB97M-V_chemical_potential_less_that_with_no_outer_waters_kJ_per_mol": -3.4}]}, {"species": "C₂H₅NO₂", "spin": "singlet", "the_ligands'_movable_protons_are_on": {"amine N": 1}, "most_positive_proton": {"on": "N", "ωB97M-V_charge_e": 0.39, "B3LYP-D4_bond_length_Å": 1.029}, "ωB97M-V_most_negative_donor's_charge_e": -0.76, "ωB97M-V_levels_eV": {"highest filled": -9.966, "lowest empty": 1.012}, "ωB97M-V_dipole_D": 15.44, "ωB97M-V_SMD_solvation_energy_kJ_per_mol": -195.6, "CCSD_T1_diagnostic": 0.016, "B3LYP-D4_zero_point_energy_kJ_per_mol": 213.5, "symmetry_number": 1, "searched": {"relaxations by the learned potential": 264, "constitutions ranked by DFT": 4, "forms that DFT began to relax": 11}, "its_clusters_with_outer_waters": [{"hydrogen_bonds_given_to_the_outer_waters": 3, "hydrogen_bonds_taken_from_them": 3, "ωB97M-V_charge_on_them_e": -0.06, "ωB97M-V_chemical_potential_less_that_with_no_outer_waters_kJ_per_mol": -8.4}, {"hydrogen_bonds_given_to_the_outer_waters": 2, "hydrogen_bonds_taken_from_them": 3, "ωB97M-V_charge_on_them_e": -0.11, "ωB97M-V_chemical_potential_less_that_with_no_outer_waters_kJ_per_mol": -5.4}, {"hydrogen_bonds_given_to_the_outer_waters": 3, "hydrogen_bonds_taken_from_them": 5, "ωB97M-V_charge_on_them_e": -0.12, "ωB97M-V_chemical_potential_less_that_with_no_outer_waters_kJ_per_mol": -6.4}]}, {"species": "[WO₂(C₂H₄NO₂)(OH)₂]⁻", "spin": "singlet", "coordination_number": 6, "shape": "distorted octahedral", "opposite_each_other": ["O and amine N of C₂H₄NO₂", "O and carboxyl O of C₂H₄NO₂", "OH and OH"], "bonds_to_the_centre": [{"donor": "carboxyl O of C₂H₄NO₂", "B3LYP-D4_lengths_Å": [2.187], "ωB97M-V_bond_orders": [0.33]}, {"donor": "amine N of C₂H₄NO₂", "B3LYP-D4_lengths_Å": [2.388], "ωB97M-V_bond_orders": [0.26]}, {"donor": "O", "B3LYP-D4_lengths_Å": [1.746, 1.755], "ωB97M-V_bond_orders": [1.62, 1.56]}, {"donor": "OH", "B3LYP-D4_lengths_Å": [1.963, 1.965], "ωB97M-V_bond_orders": [0.72, 0.71]}], "ωB97M-V_charges_e": {"W": 2.04, "C₂H₄NO₂": -0.56, "OH, on average": -0.47, "O, on average": -0.77}, "most_positive_proton": {"on": "O", "ωB97M-V_charge_e": 0.401, "B3LYP-D4_bond_length_Å": 0.969}, "ωB97M-V_levels_eV": {"highest filled": -10.035, "lowest empty": 0.864}, "ωB97M-V_dipole_D": 8.59, "ωB97M-V_SMD_solvation_energy_kJ_per_mol": -307.8, "CCSD_T1_diagnostic": 0.0208, "B3LYP-D4_zero_point_energy_kJ_per_mol": 269.5, "symmetry_number": 1, "searched": {"relaxations by the learned potential": 880, "constitutions ranked by DFT": 116, "forms that DFT began to relax": 34}, "other_forms": [{"form": "[WO₃(C₂H₄NO₂)]⁻", "spin": "singlet", "shape": "trigonal bipyramidal", "donors": {"amine N of C₂H₄NO₂": 1, "carboxyl O of C₂H₄NO₂": 1, "O": 3}, "free_energy_above_it_with_no_outer_waters_kJ_per_mol": {"ωB97M-V": 19.0, "PBE0-D3(BJ)": 10.9, "r²SCAN-D4": 17.5, "LC-ωPBE-D3(BJ)": 18.8}}], "B3LYP-D4_harmonic_wavenumbers_cm⁻¹": "70 84 121 170 200 213 222 230 257 262 284 303 314 336 413 514 545 569 584 595 720 736 771 860 916 936 942 1064 1084 1165 1317 1348 1382 1425 1588 1651 3074 3131 3492 3564 3802 3805", "B3LYP-D4_atoms_Å": "W 0.000 0.000 0.000; N -1.008 -2.069 0.640; C -0.015 -3.098 0.980; C 1.341 -2.484 1.314; O 1.513 -1.256 0.957; O 2.212 -3.169 1.864; H -1.620 -2.398 -0.108; H -1.608 -1.874 1.443; H 0.146 -3.756 0.111; H -0.339 -3.734 1.817; O -0.415 0.385 1.881; O 1.141 1.303 -0.287; O 0.450 -1.118 -1.549; O -1.546 0.531 -0.613; H 0.254 0.130 2.533; H 1.319 -1.546 -1.550", "its_clusters_with_outer_waters": [{"hydrogen_bonds_given_to_the_outer_waters": 3, "hydrogen_bonds_taken_from_them": 7, "ωB97M-V_charge_on_them_e": -0.21, "B3LYP-D4_bonds_to_the_centre_Å": {"carboxyl O of C₂H₄NO₂": [2.164], "amine N of C₂H₄NO₂": [2.361], "O": [1.76, 1.766], "OH": [1.945, 1.947]}, "ωB97M-V_chemical_potential_less_that_with_no_outer_waters_kJ_per_mol": -11.9}], "the_first_cluster's_B3LYP-D4_atoms_Å": "W 0.000 0.000 0.000; N -1.032 -1.912 0.927; C -0.180 -2.553 1.937; C 1.285 -2.222 1.691; O 1.516 -1.303 0.829; O 2.187 -2.798 2.323; H -1.216 -2.570 0.167; H -1.947 -1.675 1.331; H -0.307 -3.645 1.962; H -0.433 -2.166 2.936; O -0.140 0.531 1.866; O 1.218 1.193 -0.463; O 0.221 -1.195 -1.521; O -1.566 0.637 -0.489; H 0.696 0.626 2.404; H 1.139 -1.512 -1.722; O 2.832 -1.805 -2.067; H 3.279 -1.127 -1.501; H 3.105 -2.659 -1.697; O 2.110 0.948 3.256; H 2.241 1.894 3.004; H 2.861 0.449 2.866; O -3.726 -1.062 1.965; H -3.397 -0.189 2.304; H -4.248 -1.448 2.684; O -2.258 3.090 0.596; H -2.897 3.593 0.070; H -2.103 2.256 0.095; O -2.085 -2.538 -2.290; H -1.241 -2.066 -2.103; H -2.762 -2.025 -1.791; O -2.569 1.268 2.790; H -1.651 0.981 2.553; H -2.729 1.995 2.156; O 0.504 3.757 0.393; H -0.463 3.647 0.522; H 0.785 2.898 0.007; O 4.102 -0.743 2.144; H 4.927 -0.916 2.623; H 3.567 -1.569 2.215; O 2.141 3.623 2.590; H 1.525 3.713 1.820; H 2.982 3.993 2.281; O 3.871 0.247 -0.507; H 4.016 -0.106 0.398; H 2.987 0.673 -0.459; O -3.844 -0.872 -0.836; H -3.975 -1.085 0.113; H -3.095 -0.236 -0.797; O -1.704 -4.829 -0.811; H -1.884 -4.031 -1.367; H -2.445 -4.863 -0.188"}], "run_times": ["a search by a learned potential (OrbMol-v2, with a cheap continuum), with single points by B3LYP-D4 in C-PCM water in PySCF, 6 runs (3 to 22 atoms): 18 to 569 s each on 8 vCPUs (AMD EPYC, Intel Xeon).", "relaxation of the likeliest forms by B3LYP-D4 in C-PCM water, in PySCF, 4 runs (3 to 10 atoms): 17 to 198 s each on 4 vCPUs (AMD EPYC).", "a search by a learned potential (OrbMol-v2, with a cheap continuum), with single points and forces by B3LYP-D4 in C-PCM water in PySCF, 2 runs (15 to 22 atoms): 215 to 566 s each on 8 vCPUs (AMD EPYC, Intel Xeon).", "relaxation of the likeliest forms by B3LYP-D4 in C-PCM water, in PySCF, 8 runs (12 to 19 atoms): 144 to 522 s each on 8 vCPUs (AMD EPYC, Intel Xeon).", "a search by a learned potential (OrbMol-v2, with a cheap continuum and a closed-shell stand-in for the centre), with single points by B3LYP-D4 in C-PCM water in PySCF, 2 runs (15 to 22 atoms): 76 to 495 s each on 8 vCPUs (AMD EPYC).", "a search by a learned potential (OrbMol-v2, with a cheap continuum and a closed-shell stand-in for the centre), with single points and forces by B3LYP-D4 in C-PCM water in PySCF, 2 runs (15 to 22 atoms): 191 to 849 s each on 8 vCPUs (AMD EPYC, Intel Xeon).", "vibrations by B3LYP-D4 in C-PCM water, in PySCF, 5 runs (3 to 12 atoms): 5 to 345 s each on 4 vCPUs (AMD EPYC).", "def2-TZVPD single points in PySCF, in four functionals in SMD water, and in ωB97M-V also in C-PCM and a vacuum, 15 runs (3 to 19 atoms): 11 to 729 s each on 4 vCPUs (AMD EPYC, Intel Xeon).", "a search for forms with more bound waters by a learned potential (OrbMol-v2, with a cheap continuum), with single points by B3LYP-D4 in C-PCM water in PySCF, 2 runs (15 to 19 atoms): 35 to 67 s each on 8 vCPUs (AMD EPYC).", "a search of outer waters by a learned potential (OrbMol-v2, with a cheap continuum), 8 runs (42 to 52 atoms): 516 to 1,175 s each on 32 vCPUs (AMD EPYC, Intel Xeon).", "relaxation with outer waters by B3LYP-D4 in C-PCM water, in PySCF, 13 runs (42 to 52 atoms): 357 to 1,745 s each on 16 vCPUs (AMD EPYC, Intel Xeon).", "a search of outer waters by a learned potential (OrbMol-v2, with a cheap continuum), with a closed-shell stand-in for the centre, 5 runs (42 to 52 atoms): 504 to 1,258 s each on 32 vCPUs (AMD EPYC, Intel Xeon).", "def2-TZVPD single points in PySCF, in three functionals in SMD water, 7 runs (42 to 48 atoms): 569 to 1,186 s each on 16 vCPUs (AMD EPYC, Intel Xeon).", "vibrations with outer waters by B3LYP-D4 in C-PCM water, in PySCF, 7 runs (42 to 52 atoms): 1,447 to 2,492 s each on 32 vCPUs (AMD EPYC, Intel Xeon).", "vibrations by B3LYP-D4 in C-PCM water, in PySCF, 2 runs (13 to 16 atoms): 265 to 368 s each on 16 vCPUs (AMD EPYC, Intel Xeon).", "def2-TZVPD single points in PySCF, in three functionals in SMD water (52 atoms): 765 s on 32 vCPUs (AMD EPYC)."]}